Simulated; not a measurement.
{"formula": "LiVTe3O12", "space_group": "P2", "property": "refractive index and optical absorption", "method": {"name": "r²SCAN by independent particles, moved to HSE06's gap, without excitons, local fields, phonons or spin–orbit coupling", "program": "dft", "known_error": "In our tests on 54 crystals with direct gaps over 1.2 eV, it missed the refractive index measured below the gap by 3% on average, while Abbe numbers were about a quarter too high, and absorption near the edge was often only half the measured."}, "notes": ["If p, d or f levels of Te form a band edge, spin–orbit coupling mixes them, which can brighten a weak or forbidden transition, though not one that parity forbids, and can shrink the spread between polarisations.", "The onsets share the error of HSE06's gap. In our tests on 25 oxides of early transition metals to which it gave 2 to 4 eV, HSE06 missed the measured gap, mostly an edge of absorption, by 0.4 eV on average, and was usually too wide.", "The remaining notes are on the crystal's structure and ground state.", "In our tests on thirteen oxides of pentavalent V, the gap in r²SCAN was from 13% narrower than the measured one to 30% wider, and more often wider."], "values": {"refractive_index_at_long_wavelengths": 2.09, "electronic_permittivity": 4.36, "refractive_index_at_589_nm": 2.18, "refractive_index_at_589_nm_by_polarisation": {"at 3° from a": 2.13, "along b": 2.18, "nearly perpendicular to the ab plane": 2.23}, "birefringence_at_long_wavelengths": 0.1, "birefringence_at_589_nm": 0.103, "abbe_number": 15, "onset_of_direct_absorption_at_1_per_μm_eV": 3.34, "onset_above_band_gap_eV": 0.15, "onset_of_direct_absorption_at_10_per_μm_eV": 3.62, "direct_absorption_at_589_nm_per_μm": 0, "efficiency_of_an_ideal_solar_cell_0.5_μm_thick_by_direct_absorption_percent": 2.1}, "structure": {"cell": {"a": 4.803, "b": 8.316, "c": 5.122, "beta": 93.46}, "sites": [["Li", "1a", 0, 0.0007, 0], ["V", "1d", 0.5, 0.0999, 0.5], ["Te", "1a", 0, 0.5942, 0], ["Te", "1b", 0, 0.7842, 0.5], ["Te", "1c", 0.5, 0.2774, 0], ["O", "2e", 0.2082, 0.77, 0.8346], ["O", "2e", 0.2155, 0.6174, 0.3277], ["O", "2e", 0.2423, 0.9455, 0.3808], ["O", "2e", 0.2464, 0.4417, 0.8622], ["O", "2e", 0.2848, 0.1164, 0.8048], ["O", "2e", 0.3004, 0.2549, 0.307]], "relaxed_in": "r²SCAN", "starting_structure": "a calculated one from the Alexandria database"}, "ground_state": {"method": "r²SCAN", "program": "dft", "energy_above_hull_meV_per_atom": 51, "magnetic_order": "none"}, "notes_on_the_results": {"notes": ["Every transition is moved up by 1.10 eV, which makes the least direct gap 3.19 eV, as in HSE06. That is also its band gap.", "The transition across r²SCAN's least direct gap, at Γ, is weak: its Kane energy 2|p|²/m is 0.12 eV, as a mean over polarisations. The first transition at that point whose mean Kane energy is 1 eV or more lies 1.49 eV higher.", "Some polarisation reaches 1 per μm at 3.23 eV, and at 3.58 eV all of them do, a spread of 0.35 eV. The first polarisation lies at 3° from a and the last along b, 90° apart.", "Up to 10 eV, the mean ε₂, smoothed by 0.1 eV, has peaks of 3.2 at 3.9 eV, 3.9 at 4.5 eV and 3.2 at 7.0 eV.", "Sunlight (AM1.5G) offers 1.1 mA/cm² above the band gap of 3.19 eV, of which a film 500 nm thick on a mirror, with no reflection at its front, absorbs 0.8. With only the radiative loss of a perfect absorber with that gap, a film's efficiency would be 2.1%.", "The remaining notes are on the crystal's structure and ground state.", "Another structure of this formula, one from the Materials Project in space group P1, lies 9 meV per atom below the crystal."]}, "run_times": {"this_property": ["HSE06 single point with band energies (17 atoms, 48 k-points, bands at 4 k-points): 61 s on 16 vCPUs (Intel Xeon).", "r²SCAN single point with independent-particle optics (17 atoms, 90 k-points, 45-point k-mesh for the optics, 120 bands, k·p interpolation between the k-points): 89 s on 4 vCPUs (Intel Xeon).", "r²SCAN single point with independent-particle optics (17 atoms, 90 k-points, 1 k-point for the optics, 29 empty bands): 55 s on 4 vCPUs (Intel Xeon).", "Together these used 26 vCPU-minutes."]}}